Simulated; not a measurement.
{"kind": "a ferroelectric domain wall's energy and its barrier to moving", "material": "GaN", "phase": "wurtzite (P6₃mc), whose non-polar parent has flat hexagonal layers. That phase is assumed, and needn't be the stable one, nor switch in practice", "condition": "a bulk crystal strained across its polar axis, by +5% in both directions, with c relaxed, as in a film", "wall": "180° wall on (11-20), the armchair inversion boundary", "method": "Plane-wave PAW DFT at 0 K, with no applied field and no zero-point energy, in our DFT code, whose builds are named with the runs below. The main method is r²SCAN+rVV10, on whose forces the structures were relaxed. The periodic cell has 60 sites and two walls, and is 25 Å long. Its first two vectors are the single domain's, and its third was free, under that domain's own stress, so that the energies are enthalpies. The two domains were joined at a plane and relaxed, from 3 starts. The learned potential PET-MAD then relaxed 15 shaken or shifted copies of one wall, and found no other low form that passed our tests. The step is a climbing elastic band of 7 images, on which one wall moves by 1.67 Å to its next like place, everywhere at once. PET-MAD relaxed 4 starting paths, and DFT 1 of them, with steps that the potential proposed. All that was done again in r²SCAN and PBEsol, each from its own relaxed crystal. The values in LDA and HSE06 are single points on the main method's structures, stretched to each one's own lattice, which tend to agree better than separate relaxations would. Our DFT code's energies are on a 4×4×1 k-mesh through Γ, where the relaxations had it shifted, at a cutoff of 540 eV (510 in HSE06). Its search for lower electronic states was on for each of those points, which were closed shells, without spin. A real wall moves far more easily, by small nuclei and with the help of heat.", "numerical_checks": "In a few early wurtzites and PbTiO₃, VASP's wall energies and barriers on the same structures lay within 3% of these. In 19 walls a search three times as wide changed no energy by over 0.1%, and lowered no barrier by over 3.4 mJ/m² (7%). In short cells of 17 wurtzites and PbTiO₃ the RPA's wall energies lay 3 to 14% over r²SCAN's, and its barriers within 9%. In AgI, CuI and CuBr its energies were 25 to 290% higher, and its barriers up to 41%. In nine fluorites its energies lay within 3%, but for the Pbca wall's, which were about 10 mJ/m² (35 to 71%) lower, and its barriers were up to 54% higher. In longer cells GaN's values moved by under 1%, and the energy and barrier of PbTiO₃'s 90° wall by 1.5 and 11%.", "series": ["The 180° wall on (11-20), the armchair inversion boundary, in bulk GaN that is strained across its polar axis, changing the biaxial strain"], "lab_check": "No measured barrier or binding energy was found, nor any directly measured wall energy, so those are unchecked. The main method met five of six marks on walls' structure and gap, which were set beforehand. At GaN's (10-10) wall one domain's Ga layers lie 7.5 pm along c from the other's N layers, against a measured 8 ± 1 (7% less), and the wall expands by 4.7 pm, against 0 ± 4, which is the miss (1.7% of the planes' spacing; Labat et al., doi:10.1021/acsnano.5b03857). That plane is lower than (11-20), as is seen. The gap there is unchanged within 0.4%, where luminescence suggests a fall of 0.55% (arXiv:1607.04036). That met its mark only barely, so small changes of a gap shouldn't be trusted. In GaN with 31% Sc, the steps between facing columns are 2% larger for the metals, and 15% smaller for N, than those imaged in a film that its authors modelled at that share (arXiv:2312.08645).", "wall_energy_mJ_per_m2": {"r²SCAN+rVV10": 288.7, "r²SCAN": 273.0, "PBEsol": 267.4, "LDA": 290.9, "HSE06": 264.8}, "barrier_to_one_step_mJ_per_m2": {"r²SCAN+rVV10": 226.1, "r²SCAN": 229.1, "PBEsol": 215.5, "LDA": 227.0, "HSE06": 229.4}, "agreement": "The methods agree on the sign of the wall's energy, and span 9% of the largest value. The methods agree on the sign of the barrier, and span 6% of the largest value.", "frame": "The wall lies in the xy plane, with the domain A above it and B below, and a step moves it upwards, so that B grows. From the non-polar parent, A's cations are shifted against its anions towards +x, and B's towards −x, and at a 90° wall both towards +z as well. A row is a line of atoms along x.", "in_r²SCAN+rVV10": {"single_domain": {"lattice_Å": {"a": 3.336, "c": 5.049}, "tensile_stress_GPa": {"a": 18.5, "c": 0.0}, "change_of_polarisation_as_the_wall_passes_by_Berry_phases_µC_per_cm2": 234.5}, "expansion_across_the_wall_pm": 6, "offset_of_A's_cation_lattice_from_B's_along_x_and_y_pm": [65, 0], "rows_across_the_wall": {"columns": "element, height above the wall (Å), shift along x (Å) from the middle of its three anions in the basal plane and the two along c", "rows": ["Ga -5.8 -0.566", "Ga -5.8 -0.566", "Ga -4.2 -0.567", "Ga -4.2 -0.567", "Ga -2.5 -0.566", "Ga -2.5 -0.566", "Ga -0.8 -0.448", "Ga -0.8 -0.448", "Ga 0.8 0.448", "Ga 0.8 0.448", "Ga 2.5 0.567", "Ga 2.5 0.567", "Ga 4.2 0.567", "Ga 4.2 0.567", "Ga 5.8 0.566", "Ga 5.8 0.566"]}, "bonds_and_charges": {"about": "An ion's neighbours are the counter-ions within 1.27 times the mean of its three shortest bonds.", "in_a_domain": {"Ga": {"ions_by_number_of_neighbours": {"4": 2}, "shortest_mean_longest_bond_Å": [1.958, 1.995, 2.008], "least_and_most_Bader_charge": [1.64, 1.64]}, "N": {"least_and_most_Bader_charge": [-1.65, -1.64]}}, "within_2.9_Å_of_the_wall": {"Ga": {"ions_by_number_of_neighbours": {"4": 8}, "shortest_mean_longest_bond_Å": [1.955, 1.993, 2.027], "least_and_most_Bader_charge": [1.65, 1.65]}, "N": {"least_and_most_Bader_charge": [-1.65, -1.64]}}, "the_same_at_the_top_of_the_step": {"Ga": {"ions_by_number_of_neighbours": {"4": 6}, "shortest_mean_longest_bond_Å": [1.953, 2.007, 2.415], "least_and_most_Bader_charge": [1.62, 1.66]}, "N": {"least_and_most_Bader_charge": [-1.67, -1.64]}}}, "step": {"wall's_area_in_the_cell_Å2": 29.2, "images'_energies_meV": [0, 199, 412, 334, 412, 233, 17, 2, 0], "share_of_the_step's_dipole_by_formal_charges": [0.0, 0.14, 0.32, 0.49, 0.67, 0.84, 0.97, 1.0, 1.0], "furthest_move": "Ga, by 0.62 Å", "order": "The cell's 2 moving rows go one after another.", "field_that_would_tilt_every_image_below_the_start_to_first_order_MV_per_cm": 20.0}}, "in_r²SCAN": {"lattice_Å": {"a": 3.343, "c": 5.063}, "tensile_stress_GPa": {"a": 18.3, "c": 0.0}, "change_of_polarisation_as_the_wall_passes_by_Berry_phases_µC_per_cm2": 234.5}, "in_PBEsol": {"lattice_Å": {"a": 3.342, "c": 5.061}, "tensile_stress_GPa": {"a": 17.4, "c": 0.0}, "change_of_polarisation_as_the_wall_passes_by_Berry_phases_µC_per_cm2": 234.3}, "band_edges": {"about": "On the k-mesh, with the potentials lined up in the middles of the domains.", "r²SCAN+rVV10": {"gap_of_a_single_domain_eV": 1.698, "gap_of_the_cell_with_walls_eV": 1.671, "shifts_of_its_valence_and_conduction_edges_eV": [0.03, 0.0]}, "HSE06": {"gap_of_a_single_domain_eV": 2.507, "gap_of_the_cell_with_walls_eV": 2.481, "shifts_of_its_valence_and_conduction_edges_eV": [0.03, 0.0]}}, "structure_in_r²SCAN+rVV10": {"about": "The atoms within 5.5 Å of the plane where the domains were joined, in Å.", "cell": [[5.049, 0.0, 0.0], [0.0, 5.778, 0.0], [0.0, 2.888, 25.136]], "atoms": ["Ga -0.252 1.832 -4.197", "Ga 2.273 3.755 -4.197", "N 0.315 3.757 -4.195", "N 2.839 1.830 -4.195", "Ga -0.252 4.721 -2.522", "Ga 2.273 0.866 -2.522", "N 0.318 0.865 -2.529", "N 2.842 4.722 -2.529", "Ga -0.232 1.854 -0.884", "Ga 2.293 3.733 -0.884", "N 0.307 3.752 -0.875", "N 2.831 1.834 -0.874", "Ga 0.383 4.742 0.892", "Ga 2.907 0.844 0.892", "N -0.156 0.863 0.883", "N 2.369 4.723 0.883", "Ga 0.403 1.832 2.530", "Ga 2.927 3.754 2.530", "N -0.167 3.753 2.536", "N 2.358 1.833 2.537", "Ga 0.403 4.720 4.205", "Ga 2.927 0.866 4.205", "N -0.164 0.868 4.202", "N 2.361 4.718 4.202"]}, "run_times": ["r²SCAN+rVV10 relaxation of the unit cell in our DFT code, with starts or steps proposed by the learned potential PET-MAD, and its Berry phases, 2 runs (4 atoms): 25 to 29 s each on 8 vCPUs (AMD EPYC).", "r²SCAN+rVV10 relaxations and elastic bands of a clean wall in our DFT code, with starts or steps proposed by the learned potential PET-MAD (60 atoms): 551 s on 8 vCPUs (AMD EPYC).", "r²SCAN+rVV10 single points in our DFT code, with a search for lower electronic states (60 atoms): 94 s on 8 vCPUs (AMD EPYC).", "LDA relaxation of the unit cell in our DFT code, with starts or steps proposed by the learned potential PET-MAD, and its Berry phases, 2 runs (4 atoms): 28 to 34 s each on 8 vCPUs (AMD EPYC).", "LDA single points in our DFT code, with a search for lower electronic states (60 atoms): 57 s on 8 vCPUs (AMD EPYC).", "HSE06 relaxation of the unit cell in our DFT code, with starts or steps proposed by the learned potential PET-MAD, 2 runs (4 atoms): 28 to 31 s each on 8 vCPUs (AMD EPYC).", "HSE06 single points in our DFT code, with a search for lower electronic states (60 atoms): 36 s on one H100.", "r²SCAN relaxation of the unit cell in our DFT code, with starts or steps proposed by the learned potential PET-MAD, and its Berry phases, 2 runs (4 atoms): 25 to 31 s each on 8 vCPUs (AMD EPYC).", "r²SCAN relaxations and elastic bands of a clean wall in our DFT code, with starts or steps proposed by the learned potential PET-MAD (60 atoms): 488 s on 8 vCPUs (AMD EPYC).", "r²SCAN single points in our DFT code, with a search for lower electronic states (60 atoms): 58 s on 8 vCPUs (AMD EPYC).", "PBEsol relaxation of the unit cell in our DFT code, with starts or steps proposed by the learned potential PET-MAD, and its Berry phases, 2 runs (4 atoms): 22 to 28 s each on 8 vCPUs (AMD EPYC).", "PBEsol relaxations and elastic bands of a clean wall in our DFT code, with starts or steps proposed by the learned potential PET-MAD (60 atoms): 479 s on 8 vCPUs (AMD EPYC).", "PBEsol single points in our DFT code, with a search for lower electronic states (60 atoms): 47 s on 8 vCPUs (AMD EPYC)."]}